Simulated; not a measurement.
{"formula": "CaGa2Se4", "space_group": "I422", "property": "point defect", "of": {"defect": "Se vacancy"}, "method": {"name": "HSE06 supercell at one k-point, with the atoms held where r²SCAN+rVV10 left them after a search in PBEsol, and corrected for its size", "program": "VASP 6.6.1, with our DFT code for the band gap and the permittivities, and pydefect 0.10.1 for the correction", "known_error": "Seven anion vacancies' levels were 0.5 eV from measured ones on average."}, "notes": ["Charges from +2 to −2 were calculated, in a supercell of 56 atoms whose images lie 12.3 Å apart. There, at one mean-value k-point, away from Γ, VASP relaxed 14 defect structures with PBEsol, and then, with r²SCAN+rVV10, the best at each charge that the defect held. A relaxation stops, often at its first step in the second functional, once it is predicted to gain under 4 meV more in the first or 8 meV in the second, and that gain is counted. One that runs out of steps may have up to 50 meV left. The size correction (after Kumagai and Oba) uses a static permittivity of 11.6 to 18.2 by axis.", "The remaining notes are on the crystal's structure and ground state.", "The gap in r²SCAN+rVV10 is typically 20 to 30% too narrow, by our tests."], "caution": "Some of these results are doubtful; see the notes after them.", "structure": {"cell": {"a": 7.487, "c": 6.196}, "sites": [["Ca", "2a", 0, 0, 0], ["Ga", "4c", 0, 0.5, 0], ["Se", "8j", 0.1749, 0.6749, 0.25]], "relaxed_in": "r²SCAN+rVV10", "starting_structure": "a calculated one from the Alexandria database"}, "values": {"host_band_gap_eV": 2.63, "stable_charges": [2, 0, -2], "further_charges_may_be_stable": true, "transition_levels": [{"charges": "+2/0", "above_valence_band_eV": 1.06, "below_conduction_band_eV": 1.57}, {"charges": "0/-2", "above_valence_band_eV": 2.23, "below_conduction_band_eV": 0.4}]}, "ground_state": {"method": "r²SCAN+rVV10", "program": "our DFT code", "energy_above_hull_meV_per_atom": 34, "magnetic_order": "none"}, "notes_on_the_results": {"notes": ["VASP then ran HSE06 on five of the defect's structures and on the perfect cell, with the atoms held. Those are the states that were stable in r²SCAN or might become so, and the hybrid hasn't tested any other charge. The valence-band top is the perfect cell's highest level, moved by r²SCAN's step from its k-point to the true top, and the gap of 2.6 eV is HSE06's by our DFT code.", "As the Fermi level rises through the gap, the defect's charge goes from +2 to 0, then −2. (+2/0) lies 1.06 eV above the valence-band top and 1.57 eV below the conduction-band bottom. It takes more than one electron at once (negative U), and there the charge +1 lies 0.23 eV higher. (0/−2) lies 2.23 eV above the valence-band top and 0.40 eV below the conduction-band bottom. It takes more than one electron at once, but there the charge −1 lies 0.06 eV higher, so near that a negative U isn't shown.", "Counting from the valence-band top, the study from r²SCAN+rVV10's energies, in the same gap, has (+2/0) at 0.86 eV; (0/−2) at 2.10 eV.", "At a charge of +2, its 2 nearest Ga (at first 2.41 Å away) move about 0.9 Å outwards. At a charge of 0, its 2 nearest Ga (at first 2.41 Å away) move about 0.25 Å inwards. At a charge of −2, its 2 nearest Ga (at first 2.41 Å away) move about 0.55 Å inwards.", "HSE06 often makes so wide a gap too narrow, by a few tenths of an eV or, in the widest, by over 2 eV, so levels may lie further from one edge or both than is given, and one just inside the true gap may be missed.", "The remaining notes are on the crystal's structure and ground state.", "The crystal lies 34 meV per atom above another structure of this formula, a measured one (COD 1537523) in space group Fddd."]}, "run_times": {"this_property": ["Our DFT code, r²SCAN single point, 2 runs (7 atoms): 6 s (45 k-points) and 11 s (6×6×6 k-mesh) on 4 vCPUs (AMD EPYC).", "Our DFT code, r²SCAN single point with band energies, 4 runs (7 atoms): from 4 s (5×5×5 k-mesh, bands at 4 k-points) to 14 s (45 k-points, bands at 61 k-points) on 4 vCPUs (AMD EPYC), summing to 35 s.", "Our DFT code, HSE06 single point with band energies (7 atoms, 45 k-points, bands at 6 k-points): 69 s on 16 vCPUs (Intel Xeon).", "Our DFT code, r²SCAN DFPT Γ-point phonons, permittivity and Born charges with their ground state (7 atoms, 5×5×5 k-mesh, further k-points of its own for the field's response): 53 s on 16 vCPUs (Intel Xeon).", "pydefect, finite-size charge corrections, 18 runs: 2 to 3 s each on 4 vCPUs, summing to 47 s.", "Its runs, timed or not, include those on the perfect crystal, and the semilocal search for the defect's structures."]}}